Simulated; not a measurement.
{"formula": "Ba2LaZn2TaO8", "space_group": "P4/mmm", "property": "Seebeck coefficient against doping and temperature", "of": {"carriers": "electrons"}, "method": {"name": "Boltzmann equation at a constant relaxation time, on r²SCAN's bands with spin–orbit coupling", "program": "The DFT code and BoltzTraP2 26.3.1", "known_error": "In our tests on 18 doped crystals with gaps under 1 eV in r²SCAN, it missed 76 measured coefficients by 24 μV/K in the median, and nine in ten by under 100. Our checks add no k-points between the lines that a note describes, so a value can occasionally be off by several times what they show, above all where many bands cross near an edge, as in a supercell."}, "notes": ["The undoped values hang on the gap, and the coefficient above all on the assumption that electrons and holes have the same relaxation time.", "Each mass is that of one parabolic band with as many electrons and the same conductivity or Seebeck coefficient. Those are of the electrons alone, and count the undoped crystal's own among them.", "While one sign of carrier conducts, the coefficient depends on how the relaxation time changes with energy, and not on its length. The second set of values has scattering in proportion to the density of states, which in doped crystals missed measurements by more, nearly always falling short, and sometimes had the wrong sign.", "The highest power factor is sought among the dopings of 10¹⁷ to 10²¹ per cm³ that give the coefficient the carriers' own sign, and leave the Fermi level within 0.5 eV of the gap.", "Doping only moves the Fermi level in the static crystal's bands, which is crude at 10²¹ per cm³. Phonon drag and polarons are left out, and whether the crystal can be so doped or so heated isn't calculated.", "The remaining notes are on the crystal's structure and ground state.", "The gap of an oxide of Zn, Cd, In or tetravalent Sn in r²SCAN is often half the real one."], "caution": "Some of these results are doubtful; see the notes after them.", "structure": {"cell": {"a": 4.037, "c": 11.829}, "sites": [["Ba", "2g", 0, 0, 0.3032], ["La", "1a", 0, 0, 0], ["Zn", "2h", 0.5, 0.5, 0.1579], ["Ta", "1d", 0.5, 0.5, 0.5], ["O", "2e", 0, 0.5, 0.5], ["O", "2h", 0.5, 0.5, 0.3351], ["O", "4i", 0, 0.5, 0.1316]], "relaxed_in": "r²SCAN", "starting_structure": "a calculated one from the Open Quantum Materials Database"}, "values": {"net_doping_per_cm3": [1e+18, 1e+19, 1e+20, 1e+21], "seebeck_coefficient_microvolt_per_K": {"300 K": [-414, -261, -76, null], "600 K": [-87, -197, -126, null], "900 K": [-47, -84, -143, null]}, "seebeck_coefficient_with_scattering_by_density_of_states_microvolt_per_K": {"300 K": [-432, -259, -73, null], "600 K": [-227, -253, -121, null], "900 K": [-178, -188, -145, null]}, "seebeck_coefficient_by_axis_microvolt_per_K": {"a": {"300 K": [-414, -261, -76, null], "600 K": [-87, -197, -126, null], "900 K": [-47, -84, -143, null]}, "c": {"300 K": [null, null, null, null], "600 K": [null, null, null, null], "900 K": [null, null, null, null]}}, "conductivity_over_relaxation_time_1e18_per_ohm_m_s": {"300 K": [0.066, 0.59, 5.8, null], "600 K": [0.63, 0.88, 5.6, null], "900 K": [2.1, 2.3, 5.8, null]}, "conductivity_over_relaxation_time_by_axis_1e18_per_ohm_m_s": {"a": {"300 K": [0.098, 0.89, 8.6, null], "600 K": [0.95, 1.3, 8.5, null], "900 K": [3.2, 3.4, 8.7, null]}, "c": {"300 K": [null, null, null, null], "600 K": [null, null, null, null], "900 K": [null, null, null, null]}}, "undoped_seebeck_coefficient_microvolt_per_K": {"300 K": -139, "600 K": -67, "900 K": -42}, "undoped_seebeck_coefficient_with_scattering_by_density_of_states_microvolt_per_K": {"300 K": -321, "600 K": -219, "900 K": -176}, "undoped_seebeck_coefficient_by_axis_microvolt_per_K": {"a": {"300 K": -139, "600 K": -67, "900 K": -42}, "c": {"300 K": null, "600 K": null, "900 K": null}}, "undoped_conductivity_over_relaxation_time_1e18_per_ohm_m_s": {"300 K": 0.025, "600 K": 0.62, "900 K": 2.1}, "undoped_conductivity_over_relaxation_time_by_axis_1e18_per_ohm_m_s": {"a": {"300 K": 0.037, "600 K": 0.93, "900 K": 3.2}, "c": {"300 K": null, "600 K": null, "900 K": null}}, "undoped_carriers_of_each_sign_per_cm3": {"300 K": 2.7e+17, "600 K": 6.9e+18, "900 K": 2.4e+19}, "fermi_level_above_the_conduction_band_bottom_eV": {"300 K": [-0.08, -0.02, 0.09, null], "600 K": [-0.1, -0.07, 0.08, null], "900 K": [-0.09, -0.07, 0.06, null]}, "conductivity_mass_in_electron_masses": {"300 K": [0.47, 0.47, 0.49, null], "600 K": [0.49, 0.49, 0.5, null], "900 K": [0.5, 0.5, 0.52, null]}, "seebeck_mass_in_electron_masses": {"300 K": [0.77, 0.75, 0.57, null], "600 K": [0.61, 0.6, 0.52, null], "900 K": [0.52, 0.52, 0.48, null]}, "highest_power_factor_over_relaxation_time_1e10_W_per_m_K2_s": {"300 K": 5.0, "600 K": 9.3, "900 K": 12}, "doping_at_that_power_factor_per_cm3": {"300 K": 3e+19, "600 K": 7e+19, "900 K": 1e+20}, "seebeck_coefficient_at_that_power_factor_microvolt_per_K": {"300 K": -167, "600 K": -154, "900 K": -130}, "gap_of_these_bands_eV": 0.26}, "ground_state": {"method": "r²SCAN", "program": "dft", "energy_above_hull_meV_per_atom": 30, "magnetic_order": "none"}, "notes_on_the_results": {"notes": ["The undoped crystal's own electrons and holes change the coefficient by 10 μV/K or more up to 10¹⁸ per cm³ at 300 K, up to 10¹⁹ at 600 K and up to 10²⁰ at 900 K, and the second set's often at heavier doping and lower temperature too. Those values hang on the gap, and on giving electrons and holes the same relaxation time. r²SCAN usually makes a gap too narrow. HSE06 gives these bands a gap of 1.27 eV.", "The bands have a gap of 0.26 eV, against a gap of 0.27 eV without spin–orbit coupling. r²SCAN puts empty f bands too low and filled ones too high, so these results would be unreliable if the narrow f bands of La lay near a band edge, which this calculation doesn't tell.", "Within 0.3 eV of their bottom, the conduction bands have minima at Γ (one valley).", "The sums count the calculated bands' states within 1.2 eV of the band edges, with BoltzTraP2's limit on the Fermi function's argument (fd._FD_XMAX) set to 60. For the second set, our script finds the mean squared velocity at each energy in bins of 0.005 meV, on up to eight randomly shifted k-meshes.", "BoltzTraP2 interpolated the bands from 328 k-points that symmetry leaves distinct, and misses further points near the edges by about 1 meV. The crystal's lattice planes lie up to 11.8 Å apart, so each k-point near a band edge was put on a line of 16 across the zone, at right angles to those planes. As a check, the sums were repeated with lines of half as many, and with a Fourier series that is smoother from one line to the next, and on a coarser mesh of the interpolated bands, each time with other random shifts. That changes the given tables of Seebeck coefficients and conductivities by 1% or less, with a coefficient's size taken as at least 86 μV/K and at most 500. Any that it changes by over 5%, or doesn't give, is null, as is an axis's coefficient wherever its conductivity is. So is any mass or power factor that rests on one, or itself changes by over 10%, or whose best doping isn't settled.", "A Seebeck coefficient is also null where the Fermi level would lie over 0.5 eV beyond the gap, which wasn't calculated.", "The values without an axis are for grains of all orientations side by side. It can conduct under 5% as well along c as it does at best, so the coefficient there is of little use, and a few carriers of the other sign can set it."]}, "run_times": {"this_property": ["r²SCAN+SOC single point with band energies, 3 runs (14 atoms, 100 k-points): from 16 s (bands at 72 k-points) to 37 s (bands at 80 k-points) on 16 vCPUs, summing to 78 s.", "r²SCAN+SOC single point with band energies (14 atoms, 100 k-points, bands at 192 k-points): 60 s on 16 vCPUs (Intel Xeon).", "BoltzTraP2, band interpolation and Boltzmann transport, 4 runs (14 atoms, 4 bands): from 7 s (184 irreducible k-points) to 17 s (328 irreducible k-points) on 4 vCPUs (AMD EPYC), summing to 42 s.", "BoltzTraP2, band interpolation and search for valleys (14 atoms, 4 bands, 142 irreducible k-points): 2 s on 4 vCPUs (Intel Xeon).", "Together these used 40 vCPU-minutes."]}}